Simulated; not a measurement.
{"formula": "Ga2S3", "space_group": "Cc", "property": "relaxed structure and formation energy", "method": {"name": "r²SCAN", "program": "dft", "known_error": "On compounds other than oxides and halides in our tests, it missed measured formation enthalpies by 0.06 eV per atom and volumes by 1.6% on average. Its competing phases and elements may have used any of our builds. Put on one zero, their energies agreed within 0.13 meV per atom in nine of ten, but about one magnetic run in fifty ended in another state."}, "notes": ["A learned potential took the relaxation's first steps, and DFT finished it. No distortion of lower symmetry was looked for, except any that an order of spins or orbitals brings, so the crystal may be unstable against one.", "The hull is built from a list of measured and predicted phases of these elements, in the same method. Most of those were relaxed by a learned potential and then loosely by DFT, which in a few left the potential's cell as it was.", "A label such as Ga1 counts that element's sites, in the structure's order.", "A crystal with this formula and space group has been made, but this one began from another, predicted structure, and needn't have the same arrangement of atoms.", "The formation energy is relative to α-Ga and orthorhombic S₈.", "The gap in r²SCAN is typically 20 to 30% too narrow, by our tests."], "structure": {"cell": {"a": 6.416, "b": 11.271, "c": 6.377, "beta": 108.69}, "sites": [["Ga", "4a", 0, 0.0841, 0], ["Ga", "4a", 0.0325, 0.2531, 0.5038], ["S", "4a", 0.1381, 0.413, 0.3655], ["S", "4a", 0.1489, 0.251, 0.8872], ["S", "4a", 0.1527, 0.0795, 0.3826]], "relaxed_in": "r²SCAN", "before_relaxation": {"source": "a calculated one from the Materials Project", "space_group": "Cc", "cell": {"a": 6.416, "b": 11.252, "c": 6.374, "beta": 108.76}, "sites": [["Ga", "4a", 0, 0.0842, 0], ["Ga", "4a", 0.0318, 0.2534, 0.5032], ["S", "4a", 0.1378, 0.414, 0.3661], ["S", "4a", 0.1481, 0.2518, 0.8871], ["S", "4a", 0.1537, 0.0796, 0.383]]}}, "values": {"formation_energy_eV_per_atom": -0.812, "energy_above_hull_meV_per_atom": 0, "cohesive_energy_eV_per_atom": 3.72, "band_gap_eV": 2.46, "gap_is_direct": true, "least_direct_gap_eV": 2.46, "density_g_per_cm3": 3.58, "volume_Å3_per_atom": 21.84, "magnetic_order": "none", "dimensions_of_bonding": 3, "is_polar": true, "nearest_neighbours_Å": {"Ga–S": 2.2}, "neighbours": {"Ga1": "4 S (1 at 2.20, 2 at 2.32 and 1 at 2.33 Å) [GaS₄ tetrahedron, angles 104 to 117°]", "Ga2": "4 S (1 at 2.21, 2 at 2.32 and 1 at 2.33 Å) [GaS₄ tetrahedron, angles 107 to 113°]", "S1": "2 Ga at 2.20 and 2.21 Å (106° apart)", "S2": "3 Ga (1 at 2.32 and 2 at 2.33 Å)", "S3": "3 Ga at 2.32 Å"}, "shortest_distances_of_other_pairs_Å": {"Ga–Ga": 3.52}, "lowest_mixture_of_other_formulas": [{"formula": "Ga7S10", "space_group": "R32", "share_of_atoms": 0.971, "formation_energy_eV_per_atom": -0.804, "structure_is_by_analogy": true}, {"formula": "S", "share_of_atoms": 0.029}], "energy_above_that_mixture_meV_per_atom": -31}, "measured": ["Measured: band gap 3.2 eV.", "Measured: band gap 3.4 eV.", "Measured: band gap 3.05 eV (monoclinic, single crystal, 300 K, thermoreflectance).", "Measured: cohesive energy 3.92 eV per atom (heats of formation).", "Measured: density 3.65 g/cm³ (298 K).", "Measured: density 3.6 g/cm³.", "Measured: density 3.74 g/cm³ (α, monoclinic).", "Measured: formation enthalpy -516.3 kJ/mol (298 K).", "Measured: formation enthalpy -122.8 kcal/mol (298 K).", "Measured: optical gap 3.44 eV (α, monoclinic).", "Measured: volume 21.34 Å³/atom (294 K, diffraction)."], "notes_on_the_results": {"notes": ["Through its 4 S, each Ga shares corners with 7 Ga (Ga–S–Ga 105 to 112°).", "Another structure of this formula, one from the Materials Project in space group Imm2, lies 2 meV per atom above the crystal, which counts as a tie, and has nearly the same volume.", "No moments survive from a start with parallel spins.", "The band gap is direct, at Γ."]}, "run_times": {"relaxation_and_ground_state": ["The learned potential PET-MAD, first guess at the structure, which DFT may not use (10 atoms): 11 s on 4 vCPUs (Intel Xeon).", "r²SCAN single point, 2 runs (10 atoms): 11 s (36 k-points, spin-polarised) and 23 s (192 k-points) on 4 vCPUs (AMD EPYC).", "r²SCAN relaxation (10 atoms, 36 k-points, 6 steps): 9 s on 4 vCPUs (AMD EPYC).", "r²SCAN single point with band energies (10 atoms, 36 k-points, bands at 118 k-points): 12 s on 16 vCPUs (AMD EPYC).", "r²SCAN single point with band energies (10 atoms, 36 k-points, bands at 6 k-points): 8 s on 4 vCPUs (AMD EPYC).", "Together these used 7.3 vCPU-minutes."]}}